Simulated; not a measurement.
{"formula": "Pu4Cl5F4", "space_group": "I4/m", "property": "band gap", "method": {"name": "HSE06, without phonons or spin–orbit coupling", "program": "dft"}, "notes": ["HSE06 exaggerates a metal's splitting of the spins, and can make a half-metal of one that really has no such gap, or no moments.", "The calculation keeps the crystal's symmetry, so it could miss a gap that needs orbitals or charges to order, or atoms to pair.", "The remaining notes are on the crystal's structure and ground state.", "A partly filled 5f shell has several states in r²SCAN, and a calculation can end in one that is up to 0.1 eV per atom above the lowest, with another gap and another ranking of the magnetic orders. In our tests, r²SCAN's volumes for metals with moments on plutonium ran from 6% too small to 10% too large.", "The ground state's moments on plutonium are the spins alone, without the orbital moments that spin–orbit coupling brings. The real moments on plutonium, and their order, may be quite different, and in many such metals they vanish.", "DFT can miss strong correlation in the 5f bands of plutonium, so the real states at the Fermi level may be quite different.", "Without a U, r²SCAN can turn an insulating oxide or halide with moments into a metal.", "r²SCAN can give a metal moments that are too large, or that the real one lacks, and can choose the wrong order."], "caution": "Some of these results are doubtful; see the notes after them.", "values": {"band_gap_eV": 0.0, "gap_of_one_spin_eV": 6.6}, "structure": {"cell": {"a": 11.104, "c": 4.145}, "sites": [["Pu", "8h", 0.0471, 0.2697, 0], ["Cl", "2a", 0, 0, 0], ["Cl", "8h", 0.295, 0.3655, 0], ["F", "8h", 0.1122, 0.5792, 0]], "relaxed_in": "r²SCAN", "starting_structure": "a calculated one from the Alexandria database"}, "ground_state": {"method": "r²SCAN", "program": "dft", "energy_above_hull_meV_per_atom": 0, "band_gap_eV": 0.0, "band_gap_with_spin_orbit_eV": 0.0, "magnetic_order": "ferromagnetic", "kind_of_order_is_decided_in_this_method": false}, "notes_on_the_results": {"notes": ["It is a half-metal in HSE06: the minority spin has a gap of 6.60 eV, with the Fermi level about 4.8 eV above the gap's lower edge.", "HSE06's state is the lower of two that were found with the d or f orbitals filled differently, by 1 meV per atom.", "In r²SCAN it is a half-metal too.", "The remaining notes are on the crystal's structure and ground state.", "The magnetic order is undecided, since an order that lay near or below parallel spins in rougher runs has no final run on this structure.", "A distortion to a lower symmetry strains the crystal by up to 1.0% and shifts atoms by up to 0.06 Å, which is averaged out in the structure that is given."], "on_the_method": {"known_error": "In our tests HSE06 and r²SCAN disagreed on which magnets are half-metals, as on Co₂MnSi and Co₂FeSi, and we have no test of one spin's gap against measurement."}}, "run_times": {"this_property": ["HSE06 single point with band energies (13 atoms, 81 k-points, bands at 11 k-points, spin-polarised): 4.2 h on 16 vCPUs (Intel Xeon).", "HSE06 single point with band energies (13 atoms, 81 k-points, bands at 11 k-points, spin-polarised): 60 min on 32 vCPUs (Intel Xeon).", "PBEsol+U single point, 2 runs (13 atoms, 24 k-points, spin-polarised): 7.1 to 9.0 min each on 4 vCPUs (Intel Xeon).", "PBEsol+U search for the lowest filling of the orbitals (13 atoms, 24 k-points, spin-polarised, light settings): 21 min on 4 vCPUs (Intel Xeon).", "Together these used 101 vCPU-hours."]}}